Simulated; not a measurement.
{"formula": "C12H16N4Na", "space_group": "C2/c", "property": "magnetic ground state among collinear orders", "method": {"name": "r²SCAN+rVV10", "program": "dft", "known_error": "On insulators without a U in our tests, it told rightly whether a magnet has a net moment or is an antiferromagnet in 124 of 135, missed measured ordered moments by 0.4 μB on average, and gave an order to 9 of 22 that really have none. Its competing phases and elements may have used any of our builds. Put on one zero, their energies agreed within 0.13 meV per atom in nine of ten, but about one magnetic run in fifty ended in another state."}, "notes": ["The moments are spins alone, and a site's is that within a sphere whose radius is about 0.4 of its atom's shortest bond.", "A label such as C4 counts that element's sites, in the structure's order."], "caution": "Some of these results are doubtful; see the notes after them.", "structure": {"cell": {"a": 13.345, "b": 9.553, "c": 10.277, "beta": 112.15}, "sites": [["Na", "4e", 0, 0.1108, 0.25], ["C", "8f", 0.0038, 0.4456, 0.3256], ["C", "8f", 0.1339, 0.18, 0.7009], ["C", "8f", 0.1399, 0.008, 0.0676], ["C", "8f", 0.1888, 0.2635, 0.6408], ["C", "8f", 0.1958, 0.0656, 0.5017], ["C", "8f", 0.222, 0.2094, 0.5338], ["N", "8f", 0.0495, 0.3223, 0.1447], ["N", "8f", 0.1066, 0.0445, 0.6668], ["H", "8f", 0.0288, 0.3132, 0.0393], ["H", "8f", 0.03, 0.4552, 0.655], ["H", "8f", 0.0889, 0.4427, 0.3961], ["H", "8f", 0.1098, 0.223, 0.7829], ["H", "8f", 0.1314, 0.3333, 0.1885], ["H", "8f", 0.1198, 0.1169, 0.0399], ["H", "8f", 0.2077, 0.37, 0.6784], ["H", "8f", 0.2178, 0.0118, 0.4237]], "relaxed_in": "r²SCAN+rVV10", "starting_structure": "a measured one from the Crystallography Open Database"}, "values": {"magnetic_order": "antiferromagnetic", "kind_of_order_is_decided_in_this_method": true, "net_moment_μB_per_formula_unit": 0.0, "site_moments_μB": {"C4": [0.01, -0.01], "C5": [0.02, -0.02], "C6": [0.05, -0.05], "N2": [0.09, -0.09]}, "list_of_orders": [{"order": "the ground state's order (spins opposed in all of the N2–N2 pairs at 3.63 Å and none at 3.85 Å)", "energy_meV_per_magnetic_atom": -2.4}, {"order": "spins opposed in all of the N2–N2 pairs at 3.63 Å and half at 3.85 Å", "energy_meV_per_magnetic_atom": -2.3}, {"order": "spins opposed in all of the N2–N2 pairs at 3.63 Å and all at 3.85 Å", "energy_meV_per_magnetic_atom": -2.2}, {"order": "spins opposed in half of the N2–N2 pairs at 3.63 Å and all at 3.85 Å", "energy_meV_per_magnetic_atom": -1.4}, {"order": "parallel spins", "energy_meV_per_magnetic_atom": 0}]}, "ground_state": {"method": "r²SCAN+rVV10", "program": "dft", "energy_above_hull_meV_per_atom": 154}, "notes_on_the_results": {"notes": ["By their coarse meshes of k-points, the list's energies can be several meV off.", "Its volume ends 5% smaller than in the measured structure from which it began.", "Spins are parallel out to 2.88 Å, and opposed in all of the N2–N2 pairs at 3.64 Å and in none at 3.83 Å. Each spin is spread over several atoms or lies between them. The spin density's absolute value adds up to 1.13 μB per formula unit, and the moments within atomic spheres, without their signs, to 0.36. The state that counts as parallel spins has a net moment of 1.00 μB per formula unit.", "This is the lowest state found from 14 collinear starts. The list's distances and energies, per magnetic atom, are from rougher runs with fewer k-points, on the structure relaxed from parallel spins. With the two compared states relaxed and with the full k-points, this state lies 2.6 meV per magnetic atom below parallel spins. Most of the moment lies outside the spheres of the atoms that count as magnetic, so these energies aren't couplings between those atoms' spins. The list leaves out the starts that lost their opposed spins, or that were compared only on other k-points, and some higher states. The atoms that count as magnetic here are 1/6 of the C and half of the N.", "Where a spin is spread over several atoms, as here, the gap in r²SCAN+rVV10 was typically about half of HSE06's in our tests."]}}